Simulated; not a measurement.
{"formula": "BaGaF5", "space_group": "P2_12_12_1", "property": "Seebeck coefficient against doping and temperature", "of": {"carriers": "holes"}, "method": {"name": "Boltzmann equation at a constant relaxation time, on r²SCAN's bands with spin–orbit coupling", "program": "The DFT code and BoltzTraP2 26.3.1", "known_error": "In our only tests with gaps over 1 eV in r²SCAN, on three oxides and TiCoSb, whose gaps reach 2.2 eV, it fell short of all 14 measured coefficients, typically by a third. Our checks add no k-points between the lines that a note describes, so a value can occasionally be off by several times what they show, above all where many bands cross near an edge, as in a supercell."}, "notes": ["Each mass is that of one parabolic band with as many holes and the same conductivity or Seebeck coefficient.", "The values without an axis are for grains of all orientations side by side.", "While one sign of carrier conducts, the coefficient depends on how the relaxation time changes with energy, and not on its length. The second set of values has scattering in proportion to the density of states, which in doped crystals missed measurements by more, nearly always falling short, and sometimes had the wrong sign.", "Doping only moves the Fermi level in the static crystal's bands, which is crude at 10²¹ per cm³. Phonon drag and polarons are left out, and whether the crystal can be so doped or so heated isn't calculated.", "The remaining notes are on the crystal's structure and ground state.", "The gap of a halide in r²SCAN is typically 25 to 35% too narrow, by our tests."], "caution": "Some of these results are doubtful; see the notes after them.", "values": {"net_doping_per_cm3": [1e+18, 1e+19, 1e+20, 1e+21], "seebeck_coefficient_microvolt_per_K": {"300 K": [815, 616, 418, 224], "600 K": [879, 681, 482, 285], "900 K": [915, 717, 518, 320]}, "seebeck_coefficient_with_scattering_by_density_of_states_microvolt_per_K": {"300 K": [764, 566, 369, 181], "600 K": [859, 661, 463, 268], "900 K": [903, 704, 506, 309]}, "seebeck_coefficient_by_axis_microvolt_per_K": {"a": {"300 K": [817, 619, 421, 228], "600 K": [879, 681, 482, 284], "900 K": [905, 706, 508, 309]}, "b": {"300 K": [808, 610, 412, 214], "600 K": [881, 683, 484, 288], "900 K": [939, 740, 542, 345]}, "c": {"300 K": [null, null, null, null], "600 K": [null, null, null, null], "900 K": [null, null, null, null]}}, "conductivity_over_relaxation_time_1e18_per_ohm_m_s": {"300 K": [0.0017, 0.017, 0.16, 1.5], "600 K": [0.001, 0.01, 0.1, 0.98], "900 K": [0.00078, 0.0078, 0.078, 0.76]}, "conductivity_over_relaxation_time_by_axis_1e18_per_ohm_m_s": {"a": {"300 K": [0.0032, 0.032, 0.32, 3.0], "600 K": [0.0021, 0.021, 0.21, 2.0], "900 K": [0.0015, 0.015, 0.15, 1.5]}, "b": {"300 K": [0.0013, 0.013, 0.12, 1.1], "600 K": [0.00074, 0.0074, 0.074, 0.71], "900 K": [0.00059, 0.0059, 0.059, 0.58]}, "c": {"300 K": [null, null, null, null], "600 K": [null, null, null, null], "900 K": [null, null, null, null]}}, "fermi_level_below_the_valence_band_top_eV": {"300 K": [-0.19, -0.13, -0.07, -0.01], "600 K": [-0.44, -0.32, -0.2, -0.08], "900 K": [-0.7, -0.52, -0.34, -0.16]}, "conductivity_mass_in_electron_masses": {"300 K": [17, 17, 17, 19], "600 K": [27, 27, 28, 29], "900 K": [36, 36, 36, 37]}, "seebeck_mass_in_electron_masses": {"300 K": [12, 12, 12, 12], "600 K": [9.9, 9.9, 9.9, 9.7], "900 K": [8.7, 8.7, 8.7, 8.6]}, "highest_power_factor_over_relaxation_time_1e10_W_per_m_K2_s": {"300 K": 7.6, "600 K": 8.0, "900 K": 7.8}, "doping_at_that_power_factor_per_cm3": {"300 K": 1e+21, "600 K": 1e+21, "900 K": 1e+21}, "seebeck_coefficient_at_that_power_factor_microvolt_per_K": {"300 K": 224, "600 K": 285, "900 K": 320}, "gap_of_these_bands_eV": 7.1}, "structure": {"cell": {"a": 4.93, "b": 5.679, "c": 13.933}, "sites": [["Ba", "4a", 0.2243, 0.1561, 0.1586], ["Ga", "4a", 0.1802, 0.1428, 0.4152], ["F", "4a", 0.0158, 0.8619, 0.002], ["F", "4a", 0.0356, 0.8945, 0.4846], ["F", "4a", 0.1189, 0.648, 0.1701], ["F", "4a", 0.1612, 0.0731, 0.8295], ["F", "4a", 0.1905, 0.6018, 0.8447]], "relaxed_in": "r²SCAN", "starting_structure": "a measured one from the Crystallography Open Database"}, "ground_state": {"method": "r²SCAN", "program": "dft", "energy_above_hull_meV_per_atom": 0, "magnetic_order": "none"}, "notes_on_the_results": {"notes": ["The holes are so heavy that they may hop rather than move in bands, which the calculation assumes.", "The bands have a gap of 7.10 eV, against a gap of 7.11 eV without spin–orbit coupling.", "The sums count the calculated bands' states within 1.2 eV of the band edges, with BoltzTraP2's limit on the Fermi function's argument (fd._FD_XMAX) set to 60. For the second set, our script finds the mean squared velocity at each energy in bins of 0.005 meV, on up to eight randomly shifted k-meshes.", "BoltzTraP2 interpolated the bands from 342 k-points that symmetry leaves distinct, and misses further points near the edges by about 1 meV. The crystal's lattice planes lie up to 13.9 Å apart, so each k-point near a band edge was put on a line of 16 across the zone, at right angles to those planes. As a check, the sums were repeated with lines of half as many, and with a Fourier series that is smoother from one line to the next, each time with other random shifts. That changes the given tables of Seebeck coefficients and conductivities by 2% or less, with a coefficient's size taken as at least 86 μV/K and at most 500. Any that it changes by over 5%, or doesn't give, is null, as is an axis's coefficient wherever its conductivity is. So is any mass or power factor that rests on one, or itself changes by over 10%, or whose best doping isn't settled.", "The highest power factor is sought among the dopings of 10¹⁷ to 10²¹ per cm³ that give the coefficient the carriers' own sign, and leave the Fermi level within 0.5 eV of the gap. At 300, 600 and 900 K it is still rising at one of those limits.", "The remaining notes are on the crystal's structure and ground state.", "Learned potentials relaxed some other structures of this formula and put them higher, and DFT didn't calculate them, so one may still be lower."]}, "run_times": {"this_property": ["r²SCAN+SOC single point with band energies, 3 runs (28 atoms, 24 k-points): from 46 s (bands at 27 k-points) to 59 s (bands at 47 k-points) on 16 vCPUs (AMD EPYC), summing to 2.7 min.", "r²SCAN+SOC single point with band energies, 2 runs (28 atoms, 24 k-points): 4.3 min (bands at 132 k-points) and 5.8 min (bands at 133 k-points) on 16 vCPUs (Intel Xeon).", "BoltzTraP2, band interpolation and Boltzmann transport, 3 runs (28 atoms, 72 bands): from 76 s (185 irreducible k-points) to 1.7 min (342 irreducible k-points) on 4 vCPUs (AMD EPYC), summing to 4.5 min.", "Together these used 3.7 vCPU-hours."]}}